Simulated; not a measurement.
{"formula": "C16H15N3O", "space_group": "P2_1", "property": "orbital make-up of the electronic states", "method": {"name": "r²SCAN+rVV10, with Löwdin's projections of the states", "program": "our DFT code", "known_error": "In our tests on 61 crystals, our DFT code and VASP agreed within 0.05 eV on a centre and 1 point on a share nine times in ten, but another choice of orbitals often changes a share by 10 to 60% of itself, and typically moves a centre by 0.1 eV, or by 0.3 for an early metal's d and 0.7 for a metal's p."}, "notes": ["Our DFT code projects the states on free atoms' orbitals, made orthogonal by Löwdin's method, and our own script averages over energy, so counts and shares are approximate.", "A shell's centre is the mean energy of the middle 80% of its filled states, over all its element's atoms, and its marks are the means around their 10% and 90% points. Its count includes its share of the bonds, so a formally empty shell has one too.", "What a shell has below the lowest energy that is counted, as in the 2s bands of N, O and F, is left out, so its count can be short.", "Energies are from the valence-band top, and states are counted down to −12 eV. A shell may have gaps between its marks, so its centre is a mean and needn't be a level. Weight in a distant band can pull a mark far out, and the centre too.", "The shares of the highest filled and the lowest empty state are means over any states that are degenerate with them. Those within 0.3 eV can differ, since a flatter band nearby can outweigh that state.", "The rest of the states lies in shells that aren't named, such as most elements' outer s, or in no orbital, as between the atoms.", "The remaining notes are on the crystal's structure and ground state.", "In a crystal of molecules, the gap in r²SCAN+rVV10 was typically 35 to 45% narrower than by G₀W₀ in our tests."], "values": {"filled_shells": {"C 2p": {"electrons_per_atom": 2.8, "centre_eV": -4.53, "lower_mark_eV": -9.1, "upper_mark_eV": -0.8}, "H 1s": {"electrons_per_atom": 0.7, "centre_eV": -5.22, "lower_mark_eV": -9.6, "upper_mark_eV": -2.6}, "O 2p": {"electrons_per_atom": 4.6, "centre_eV": -3.04, "lower_mark_eV": -6.5, "upper_mark_eV": -0.3}, "N 2p": {"electrons_per_atom": 3.2, "centre_eV": -4.25, "lower_mark_eV": -9.9, "upper_mark_eV": -0.6}}, "shares_within_0.3_eV_of_the_valence_band_top_percent": {"C 2p": 57, "N 2p": 25, "O 2p": 14, "H 1s": 3, "the rest": 2}, "shares_within_0.3_eV_of_the_conduction_band_bottom_percent": {"C 2p": 71, "O 2p": 17, "H 1s": 5, "N 2p": 3, "the rest": 4}, "shares_of_the_highest_filled_state_percent": {"C 2p": 60, "N 2p": 27, "O 2p": 8, "H 1s": 3, "the rest": 1}, "shares_of_the_lowest_empty_state_percent": {"C 2p": 71, "O 2p": 17, "H 1s": 5, "N 2p": 4, "the rest": 4}}, "structure": {"cell": {"a": 11.085, "b": 5.565, "c": 11.739, "beta": 119.47}, "sites": [["C", "2a", 0.0089, 0.0257, 0.1119], ["C", "2a", 0.0401, 0.845, 0.3216], ["C", "2a", 0.0735, 0.8476, 0.221], ["C", "2a", 0.0956, 0.6734, 0.4194], ["C", "2a", 0.1638, 0.6721, 0.2217], ["C", "2a", 0.1878, 0.5, 0.4205], ["C", "2a", 0.2204, 0.5003, 0.3196], ["C", "2a", 0.2447, 0.8408, 0.8349], ["C", "2a", 0.2483, 0.3231, 0.5281], ["C", "2a", 0.2504, 0.0113, 0.9228], ["C", "2a", 0.3176, 0.6214, 0.8769], ["C", "2a", 0.3316, 0.9577, 0.056], ["C", "2a", 0.3641, 0.1606, 0.5403], ["C", "2a", 0.3978, 0.5653, 0.0082], ["C", "2a", 0.403, 0.7382, 0.0966], ["C", "2a", 0.4486, 0.0624, 0.6774], ["H", "2a", 0.0316, 0.477, 0.6778], ["H", "2a", -0.0013, 0.2022, 0.1466], ["H", "2a", 0.0684, 1.0432, 0.061], ["H", "2a", 0.0957, 0.4668, 0.9597], ["H", "2a", 0.0682, 0.6717, 0.4962], ["H", "2a", 0.1893, 0.6699, 0.1437], ["H", "2a", 0.1829, 0.8775, 0.731], ["H", "2a", 0.195, 0.1795, 0.89], ["H", "2a", 0.2864, 0.3623, 0.3141], ["H", "2a", 0.3092, 0.4929, 0.8039], ["H", "2a", 0.3167, 0.0092, 0.473], ["H", "2a", 0.3812, -0.0142, 0.7112], ["H", "2a", 0.4303, 0.2525, 0.5097], ["H", "2a", 0.4529, 0.3967, 0.0403], ["H", "2a", 0.5189, 0.9216, 0.6815], ["O", "2a", 0.2066, 0.3061, 0.6068], ["N", "2a", 0.3595, 0.0879, 0.1655], ["N", "2a", 0.4416, 0.9614, 0.2679], ["N", "2a", 0.4697, 0.7502, 0.2295]], "relaxed_in": "r²SCAN+rVV10", "starting_structure": "a measured one from the Crystallography Open Database"}, "ground_state": {"method": "r²SCAN+rVV10", "program": "our DFT code", "energy_above_hull_meV_per_atom": 208, "magnetic_order": "none"}, "notes_on_the_results": {"notes": ["The remaining notes are on the crystal's structure and ground state.", "Its volume ends 8% smaller than in the measured structure from which it began. The calculation leaves out thermal and zero-point expansion."]}, "run_times": {"this_property": ["Our DFT code, r²SCAN+rVV10 single point with density of states (70 atoms, 45 k-points, 360-point k-mesh for the density of states): 10 min on 16 vCPUs (Intel Xeon)."]}}